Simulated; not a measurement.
{"formula": "CsLi2BS3", "space_group": "Pnma", "property": "lattice thermal conductivity", "of": {"temperature_K": 300}, "method": {"name": "the phonons' Boltzmann equation with three-phonon, four-phonon and isotope scattering, and wave-like tunnelling between branches, on forces from r²SCAN", "program": "The DFT code, phono3py 4.13 and FourPhonon 1.3, with our own scripts for the force constants", "known_error": "In our test of r²SCAN near 300 K on 7 crystals with such strongly damped phonons, it was typically a factor of 1.4 from the measured value, and mostly too low."}, "notes": ["The conductivity is a mean over directions, for the perfect lattice as it is at 0 K, whether or not that survives to this temperature.", "The force constants were fitted to the forces in 50 randomly displaced supercells, with Born charges found by perturbation theory with r²SCAN.", "The strongest bonds set the cubic forces' share, which says little of a loosely held atom.", "The carriers' medians are weighted by the heat that each mode carries, and that of the free path needn't be the product of the other two. These medians follow whichever modes still carry the heat, so more scattering can raise them.", "Branches are counted from the lowest at each wavevector.", "The phonons' mesh has 245 wavevectors, and a listed mode's share of the heat is that of all its equivalent wavevectors together. The modes nearest Γ also stand for the longer waves that the mesh misses, so their shares, and those of the lowest frequencies, depend on the mesh. The four-phonon rates are sampled at random, so the lifetime and share of a mode that is scattered mostly that way can be far off.", "Tunnelling between branches is in the conductivity, and is left out of the shares of the heat and of the medians.", "Wavevectors q are in the reciprocal axes of the conventional cell.", "The remaining notes are on the crystal's structure and ground state.", "The gap in r²SCAN is typically 20 to 30% too narrow, by our tests."], "caution": "Some of these results are doubtful; see the notes after them.", "values": {"conductivity_W_per_m_K": 0.6, "conductivity_by_axis_W_per_m_K": {"a": 0.55, "b": 0.66, "c": 0.59}, "isotopically_pure_conductivity_W_per_m_K": 0.61, "conductivity_in_100_nm_grains_W_per_m_K": 0.56, "conductivity_by_axis_within_one_100_nm_grain_W_per_m_K": {"a": 0.5, "b": 0.63, "c": 0.55}, "frequency_below_which_heat_is_carried_in_100_nm_grains_cm-1": {"50%": 57, "90%": 270}, "percent_of_heat_by_the_lowest_three_branches_in_100_nm_grains": 40, "lattice_thermal_diffusivity_mm2_per_s": 0.41, "isochoric_heat_capacity_MJ_per_m3_K": 1.47, "heat_carriers": {"median_free_path_nm": 2.1, "median_speed_km_per_s": 1.4, "median_lifetime_ps": 1.8, "percent_of_heat_capacity_that_carries_half_the_heat": 2.5}, "frequency_below_which_heat_is_carried_cm-1": {"50%": 44, "90%": 265}, "percent_of_heat_by_frequency_cm-1": {"0 to 50": 53, "50 to 100": 13, "100 to 150": 16, "150 to 200": 5, "200 to 250": 1, "250 to 300": 7, "300 to 350": 2, "over 350": 3}, "percent_of_heat_by_branch": {"1": 21, "2": 14, "3": 11, "4": 2, "5": 1, "6": 1, "7 to 84": 50}, "modes_that_carry_the_most_heat": [{"branch": 3, "at": "q = (1/5, 0, 0)", "equivalent_wavevectors": 2, "frequency_cm-1": 22, "speed_km_per_s": 3.0, "lifetime_ps": 17, "percent_of_heat": 4.2}, {"branch": 1, "at": "q = (1/5, 1/7, 1/7)", "equivalent_wavevectors": 8, "frequency_cm-1": 19, "speed_km_per_s": 1.7, "lifetime_ps": 13, "percent_of_heat": 3.0}, {"branch": 1, "at": "q = (1/5, 1/7, 0)", "equivalent_wavevectors": 4, "frequency_cm-1": 17, "speed_km_per_s": 1.8, "lifetime_ps": 20, "percent_of_heat": 2.8}, {"branch": 1, "at": "q = (1/5, 0, 1/7)", "equivalent_wavevectors": 4, "frequency_cm-1": 15, "speed_km_per_s": 1.6, "lifetime_ps": 22, "percent_of_heat": 2.4}, {"branch": 2, "at": "q = (0, 0, 1/7)", "equivalent_wavevectors": 2, "frequency_cm-1": 15, "speed_km_per_s": 2.5, "lifetime_ps": 15, "percent_of_heat": 2.2}, {"branch": 1, "at": "q = (0, 0, 1/7)", "equivalent_wavevectors": 2, "frequency_cm-1": 12, "speed_km_per_s": 1.9, "lifetime_ps": 24, "percent_of_heat": 2.1}, {"branch": 3, "at": "q = (0, 0, 1/7)", "equivalent_wavevectors": 2, "frequency_cm-1": 24, "speed_km_per_s": 3.7, "lifetime_ps": 6.0, "percent_of_heat": 2.0}, {"branch": 3, "at": "q = (0, 1/7, 1/7)", "equivalent_wavevectors": 4, "frequency_cm-1": 29, "speed_km_per_s": 2.8, "lifetime_ps": 5.6, "percent_of_heat": 1.8}], "heat_capacity_weighted_anharmonic_linewidth_percent_of_frequency": 5.7, "that_linewidth_without_four_phonon_scattering_percent": 3.4, "cubic_forces_at_classical_thermal_displacements_percent_of_harmonic": 20, "four_phonon_percent_of_heat_carrying_phonons_scattering": 22, "tunnelling_percent_of_conductivity": 36}, "structure": {"cell": {"a": 10.023, "b": 8.005, "c": 8.074}, "sites": [["Cs", "4c", 0.0053, 0.25, 0.0578], ["Li", "8d", 0.1319, 0.038, 0.5356], ["B", "4c", 0.3316, 0.25, 0.846], ["S", "4c", 0.4596, 0.25, 0.0106], ["S", "8d", 0.23, 0.549, 0.2749]], "relaxed_in": "r²SCAN", "starting_structure": "a measured one from the Crystallography Open Database"}, "ground_state": {"method": "r²SCAN", "program": "dft", "energy_above_hull_meV_per_atom": 0, "magnetic_order": "none"}, "notes_on_the_results": {"notes": ["The conductivity would be 23% higher without four-phonon scattering, and unchanged in the relaxation-time approximation.", "Our own correction for the longest sound waves, which phono3py's mesh samples poorly, gives 8% of the conductivity.", "The grains' walls are taken to scatter every phonon. The conductivity in grains includes 0.22 W/(m K) of tunnelling, which was calculated again with the walls' scattering added to the modes' widths. The values by axis within one grain include tunnelling.", "Tunnelling isn't calculated again for the mean values without four-phonon scattering and with one isotope of each element, but is held at 0.22 W/(m K).", "By the fitted force constants, the lowest optical mode at Γ is 32 cm⁻¹, moving the atoms mostly along b, with 98% of its kinetic energy on Cs; and the lowest mode of the waves that double the cell, at q = (1/2, 0, 0), is 27 cm⁻¹, moving the atoms mostly along b, with 92% of its kinetic energy on Cs. Under 40 cm⁻¹ the fit can be off by tens of cm⁻¹, and can hide a weak instability. A mode can be low because its atoms are heavy, so these shares needn't show which atom is held most loosely.", "At 300 K its phonons are strongly damped. Heat then also shifts their frequencies, which is left out, and can change the value by a third or more.", "A separate calculation of its harmonic spectrum, by frozen waves, found no imaginary mode at its own wavevectors."]}, "run_times": {"this_property": ["Drawing of randomly displaced supercells: 2 s on 4 vCPUs (Intel Xeon).", "r²SCAN single point, 54 runs: from 10 s (84 atoms, 4 k-points) to 38 s (140 atoms, 2×2×2 k-mesh) on 16 vCPUs (AMD EPYC), summing to 17 min.", "r²SCAN DFPT permittivity and Born charges with their ground state (28 atoms, 3×3×3 k-mesh, further k-points of its own for the field's response): 28 s on 16 vCPUs (AMD EPYC).", "phono3py and FourPhonon, phonon Boltzmann transport with three-phonon scattering and randomly sampled four-phonon processes, after a fit of force constants to given forces (28 atoms, 245 three-phonon q-points): 5.1 min on 16 vCPUs (Intel Xeon).", "Together these used 6.0 vCPU-hours."]}}